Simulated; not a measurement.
{"formula": "PtGeS", "space_group": "Pca2_1", "property": "Seebeck coefficient against doping and temperature", "of": {"carriers": "electrons"}, "method": {"name": "Boltzmann equation at a constant relaxation time, on r²SCAN's bands with spin–orbit coupling", "program": "The DFT code and BoltzTraP2 26.3.1"}, "notes": ["BoltzTraP2 interpolated the bands from 506 k-points that symmetry leaves distinct, and misses further points near the edges by about 2 meV.", "Each mass is that of one parabolic band with as many electrons and the same conductivity or Seebeck coefficient. Those are of the electrons alone, and count the undoped crystal's own among them.", "The values without an axis are for grains of all orientations side by side.", "While one sign of carrier conducts, the coefficient depends on how the relaxation time changes with energy, and not on its length. The second set of values has scattering in proportion to the density of states, which in doped crystals missed measurements by more, nearly always falling short, and sometimes had the wrong sign.", "Doping only moves the Fermi level in the static crystal's bands, which is crude at 10²¹ per cm³. Phonon drag and polarons are left out, and whether the crystal can be so doped or so heated isn't calculated."], "caution": "Some of these results are doubtful; see the notes after them.", "structure": {"cell": {"a": 5.896, "b": 5.936, "c": 5.868}, "sites": [["Pt", "4a", 0.003, 0.2498, 0], ["Ge", "4a", 0.1132, 0.1317, 0.3864], ["S", "4a", 0.1136, 0.637, 0.1109]], "relaxed_in": "r²SCAN", "starting_structure": "a calculated one from the Materials Project"}, "values": {"net_doping_per_cm3": [1e+18, 1e+19, 1e+20, 1e+21], "seebeck_coefficient_microvolt_per_K": {"300 K": [-408, -227, -93, -40], "600 K": [-538, -344, -174, -80], "900 K": [-585, -426, -244, -117]}, "seebeck_coefficient_with_scattering_by_density_of_states_microvolt_per_K": {"300 K": [-317, -141, -37, 1], "600 K": [-434, -241, -79, 9], "900 K": [-499, -312, -130, -7]}, "seebeck_coefficient_by_axis_microvolt_per_K": {"a": {"300 K": [-412, -230, -86, -44], "600 K": [-533, -338, -167, -82], "900 K": [-581, -421, -239, -118]}, "b": {"300 K": [-407, -226, -94, -44], "600 K": [-542, -348, -182, -86], "900 K": [-575, -435, -253, -123]}, "c": {"300 K": [-405, -225, -98, -35], "600 K": [-539, -345, -176, -74], "900 K": [-594, -425, -242, -112]}}, "conductivity_over_relaxation_time_1e18_per_ohm_m_s": {"300 K": [0.1, 1.0, 9.1, 45], "600 K": [0.086, 0.85, 7.6, 43], "900 K": [0.07, 0.66, 6.0, 39]}, "conductivity_over_relaxation_time_by_axis_1e18_per_ohm_m_s": {"a": {"300 K": [0.1, 1.0, 9.5, 42], "600 K": [0.087, 0.86, 7.5, 40], "900 K": [0.069, 0.64, 5.8, 37]}, "b": {"300 K": [0.079, 0.77, 6.8, 39], "600 K": [0.066, 0.65, 5.8, 37], "900 K": [0.056, 0.52, 4.8, 34]}, "c": {"300 K": [0.13, 1.2, 11, 54], "600 K": [0.11, 1.0, 9.4, 52], "900 K": [0.086, 0.81, 7.4, 47]}}, "undoped_seebeck_coefficient_microvolt_per_K": {"600 K": -273, "900 K": -174}, "undoped_seebeck_coefficient_with_scattering_by_density_of_states_microvolt_per_K": {"600 K": -748, "900 K": -496}, "undoped_seebeck_coefficient_by_axis_microvolt_per_K": {"a": {"600 K": -303, "900 K": -192}, "b": {"600 K": -26, "900 K": -16}, "c": {"600 K": -456, "900 K": -294}}, "undoped_conductivity_over_relaxation_time_1e18_per_ohm_m_s": {"600 K": 0.00036, "900 K": 0.021}, "undoped_conductivity_over_relaxation_time_by_axis_1e18_per_ohm_m_s": {"a": {"600 K": 0.00035, "900 K": 0.021}, "b": {"600 K": 0.00033, "900 K": 0.02}, "c": {"600 K": 0.00039, "900 K": 0.024}}, "undoped_carriers_of_each_sign_per_cm3": {"600 K": 2700000000000000.0, "900 K": 2.1e+17}, "fermi_level_above_the_conduction_band_bottom_eV": {"300 K": [-0.05, 0.02, 0.13, 0.33], "600 K": [-0.18, -0.05, 0.09, 0.31], "900 K": [-0.34, -0.16, 0.03, 0.28]}, "conductivity_mass_in_electron_masses": {"300 K": [0.27, 0.28, 0.31, 0.62], "600 K": [0.33, 0.33, 0.37, 0.66], "900 K": [0.43, 0.43, 0.47, 0.71]}, "seebeck_mass_in_electron_masses": {"300 K": [0.52, 0.56, 0.71, 1.3], "600 K": [0.7, 0.72, 0.82, 1.4], "900 K": [0.91, 0.92, 1.0, 1.5]}, "highest_power_factor_over_relaxation_time_1e10_W_per_m_K2_s": {"300 K": 8.1, "600 K": 28, "900 K": 54}, "doping_at_that_power_factor_per_cm3": {"300 K": 7e+19, "600 K": 1e+21, "900 K": 1e+21}, "seebeck_coefficient_at_that_power_factor_microvolt_per_K": {"300 K": -112, "600 K": -80, "900 K": -117}, "with_a_coefficient_of_at_least_100_microvolt_per_K": {"highest_power_factor_over_relaxation_time_1e10_W_per_m_K2_s": {"600 K": 27}, "doping_at_that_power_factor_per_cm3": {"600 K": 5e+20}, "seebeck_coefficient_at_that_power_factor_microvolt_per_K": {"600 K": -101}}, "gap_of_these_bands_eV": 1.04}, "ground_state": {"method": "r²SCAN", "program": "dft", "energy_above_hull_meV_per_atom": 0, "magnetic_order": "none"}, "notes_on_the_results": {"notes": ["The undoped crystal's own electrons and holes change the coefficient by 10 μV/K or more up to 10¹⁸ per cm³ at 900 K, and the second set's often at heavier doping and lower temperature too. Those values hang on the gap, and on giving electrons and holes the same relaxation time. r²SCAN usually makes a gap too narrow. HSE06 gives these bands a gap of 1.39 eV.", "The bands have a gap of 1.04 eV, against a gap of 1.04 eV without spin–orbit coupling.", "Within 0.3 eV of their bottom, the conduction bands have minima at a point near k = (0.4, 0.5, 0.38) (4 valleys, with one spin), at a point near k = (0.38, 0.5, 0.37) (4 valleys, with one spin, 0.07 eV higher), at a point near k = (0, 0.12, 0) (2 valleys, with one spin, 0.21 eV higher) and at Γ (one valley, with one spin, 0.24 eV higher). Here k is in the reciprocal axes of the conventional cell. Valleys with a barrier of under 15 meV between them count as one. Where the coupling parts the spins, a valley that is named for a point may lie beside it.", "The undoped values hang on the gap, and the coefficient above all on the assumption that electrons and holes have the same relaxation time. At 600 K they hold only for a perfect crystal, since a real one's defects can outnumber so few carriers. At 600 K the coefficient can be tens of μV/K off, since the sums count no state over 18 kT from the Fermi level. At 300 K the gap is too wide for the sums to give them.", "The highest power factor is sought among the dopings of 10¹⁷ to 10²¹ per cm³ that give the coefficient the carriers' own sign, and leave the Fermi level within 0.5 eV of the gap. At 600 and 900 K it is still rising at one of those limits. At 600 K its coefficient is under 100 μV/K in size, so the carriers' own conduction of heat would leave a poor thermoelectric.", "The remaining notes are on the crystal's structure and ground state.", "At its size, the gap in r²SCAN is typically 20 to 40% too narrow, by our tests, and can be under half the real one."], "on_the_method": {"known_error": "In our only tests with gaps over 1 eV in r²SCAN, on three oxides and TiCoSb, whose gaps reach 2.2 eV, it fell short of all 14 measured coefficients, typically by a third."}}, "run_times": {"this_property": ["r²SCAN+SOC single point with band energies, 5 runs (12 atoms, 54 k-points): from 29 s (bands at 23 k-points) to 95 s (bands at 218 k-points) on 16 vCPUs (AMD EPYC), summing to 4.8 min.", "BoltzTraP2, band interpolation and Boltzmann transport (12 atoms, 24 bands, 506 irreducible k-points): 27 s on 4 vCPUs (AMD EPYC).", "BoltzTraP2, band interpolation and search for valleys (12 atoms, 24 bands, 506 irreducible k-points): 18 s on 4 vCPUs (AMD EPYC).", "Together these used 80 vCPU-minutes."]}}